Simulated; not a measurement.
{"formula": "Mn3Pd6Zn", "space_group": "P-1", "property": "relaxed structure and formation energy", "method": {"name": "r²SCAN", "program": "dft", "known_error": "On magnetic metals in our tests, it missed measured formation enthalpies by 0.08 eV per atom and volumes by 2% on average. Its competing phases and elements may have used any of our builds. Put on one zero, their energies agreed within 0.13 meV per atom in nine of ten, but about one magnetic run in fifty ended in another state."}, "notes": ["A learned potential took the relaxation's first steps, and DFT finished it. No distortion of lower symmetry was looked for, except any that an order of spins or orbitals brings, so the crystal may be unstable against one.", "The hull is built from a list of measured and predicted phases of these elements, in the same method. Most of those were relaxed by a learned potential and then loosely by DFT, which in a few left the potential's cell as it was.", "In our tests the cohesive energies of 22 transition metals missed by 0.4 eV per atom on average, and a compound carries its elements' errors in proportion.", "The states at the Fermi level are averaged over about 0.1 eV.", "A label such as Mn1 counts that element's sites, in the structure's order.", "The formation energy is relative to antiferromagnetic δ-Mn (lower in r²SCAN than its usual form), fcc Pd (ferromagnetic in r²SCAN, unlike the real metal; the moments lower that metal by about 10 meV per Pd atom) and hcp Zn.", "Our list of phases has no other structure of this formula, so none was compared.", "r²SCAN can give a metal moments that are too large, or that the real one lacks, and can choose the wrong order."], "caution": "Some of these results are doubtful; see the notes after them.", "values": {"formation_energy_eV_per_atom": -0.49, "energy_above_hull_meV_per_atom": 23, "cohesive_energy_eV_per_atom": 4.07, "band_gap_eV": 0.0, "states_at_fermi_level_per_eV_per_atom": 0.33, "unenhanced_sommerfeld_coefficient_mJ_per_K2_per_mol_of_atoms": 0.77, "density_g_per_cm3": 9.82, "volume_Å3_per_atom": 14.69, "magnetic_order": "antiferromagnetic", "kind_of_order_is_decided_in_this_method": true, "net_moment_μB_per_formula_unit": 0.0, "dimensions_of_bonding": 3, "is_polar": false, "nearest_neighbours_Å": {"Pd–Zn": 2.6, "Mn–Pd": 2.64, "Pd–Pd": 2.7}, "neighbours": {"Mn1": "10 Pd at 2.66 to 2.79 Å and 2 Mn at 2.91 and 2.93 Å [cuboctahedron]", "Mn2": "9 Pd at 2.64 to 2.84 Å, 2 Mn at 2.83 and 2.87 Å and 1 Zn at 2.92 Å [cuboctahedron]", "Mn3": "8 Pd at 2.64 to 2.78 Å, 3 Mn (1 at 2.87, 1 at 2.91 and 1 at 2.93 Å) and 1 Zn at 2.89 Å [cuboctahedron]", "Pd1 and Pd2": "3 Zn at 2.65 to 2.72 Å, 4 Mn at 2.64 to 2.84 Å and 5 Pd at 2.77 to 2.87 Å [cuboctahedron]", "Pd3": "8 Pd at 2.70 to 2.78 Å, 3 Mn (1 at 2.74, 1 at 2.77 and 1 at 2.78 Å) and 1 Zn at 2.78 Å [cuboctahedron]", "Pd4": "5 Mn at 2.64 to 2.76 Å, 1 Zn at 2.65 Å and 6 Pd at 2.72 to 2.90 Å [cuboctahedron]", "Pd5": "7 Mn at 2.64 to 2.79 Å and 5 Pd at 2.76 to 2.86 Å [cuboctahedron]", "Pd6": "1 Zn at 2.60 Å, 4 Mn at 2.64 to 2.74 Å and 7 Pd at 2.70 to 2.90 Å [cuboctahedron]", "Zn": "9 Pd at 2.60 to 2.78 Å, 2 Mn at 2.89 and 2.92 Å and 1 Zn at 3.08 Å [cuboctahedron]"}, "lowest_mixture_of_other_formulas": [{"formula": "Mn2Pd5Zn", "space_group": "Pbam", "share_of_atoms": 0.64, "formation_energy_eV_per_atom": -0.504, "structure_is_from": "Alexandria"}, {"formula": "Mn7Pd9", "space_group": "I4/mmm", "share_of_atoms": 0.32, "formation_energy_eV_per_atom": -0.521, "structure_is_from": "the Materials Project"}, {"formula": "PdZn", "space_group": "P4/mmm", "share_of_atoms": 0.04, "formation_energy_eV_per_atom": -0.596, "structure_is_from": "the Materials Project"}], "energy_above_that_mixture_meV_per_atom": 23}, "structure": {"cell": {"a": 4.614, "b": 7.323, "c": 9.615, "alpha": 68.44, "beta": 77.21, "gamma": 81.68}, "sites": [["Mn", "2i", 0.2317, 0.2623, 0.4984], ["Mn", "2i", 0.25, 0.0386, 0.1033], ["Mn", "2i", 0.2546, 0.8532, 0.6997], ["Pd", "2i", 0.2364, 0.3477, 0.1911], ["Pd", "2i", 0.2362, 0.743, 0.9956], ["Pd", "2i", 0.2397, 0.6497, 0.3014], ["Pd", "2i", 0.2562, 0.1468, 0.8033], ["Pd", "2i", 0.2565, 0.9543, 0.4029], ["Pd", "2i", 0.2613, 0.5566, 0.6051], ["Zn", "2i", 0.2729, 0.4449, 0.8943]], "relaxed_in": "r²SCAN", "before_relaxation": {"source": "a calculated one from the Alexandria database", "space_group": "P2_1/m", "cell": {"a": 7.402, "b": 4.504, "c": 9.625, "beta": 110.3}, "sites": [["Mn", "2e", 0.0407, 0.25, 0.3828], ["Mn", "2e", 0.2785, 0.25, 0.9854], ["Mn", "2e", 0.8673, 0.25, 0.7855], ["Pd", "2e", 0.1587, 0.25, 0.6794], ["Pd", "2e", 0.3494, 0.25, 0.295], ["Pd", "2e", 0.5708, 0.25, 0.871], ["Pd", "2e", 0.6546, 0.25, 0.1776], ["Pd", "2e", 0.7509, 0.25, 0.4919], ["Pd", "2e", 0.9634, 0.25, 0.0812], ["Zn", "2e", 0.4545, 0.25, 0.5859]]}}, "notes_on_the_results": {"notes": ["The crystal's relaxation began in space group P2_1/m with 20 atoms in the primitive cell, and didn't keep that symmetry.", "Against the structure on which the magnetic orders were first compared, the lowest one's relaxation strains the crystal by up to 13.2% and shifts atoms by up to 0.11 Å."]}, "run_times": {"relaxation_and_ground_state": ["The learned potential PET-OMat, first guess at the structure, which DFT may not use (20 atoms): 9 s on 4 vCPUs (AMD EPYC).", "r²SCAN single point (20 atoms, 36 k-points, spin-polarised): 54 s on 4 vCPUs (Intel Xeon).", "r²SCAN single point, 65 runs (spin-polarised): from 14 s (20 atoms, 120 k-points, light settings) to 3.2 min (40 atoms, 180 k-points) on 16 vCPUs, summing to 58 min.", "r²SCAN relaxation, 6 runs (spin-polarised): from 96 s (20 atoms, 120 k-points, 6 steps) to 3.9 min (40 atoms, 72 k-points, 8 steps) on 16 vCPUs (Intel Xeon), summing to 16 min.", "r²SCAN single point with band energies, 2 runs (40 atoms, 180 k-points, spin-polarised): 2.5 min (bands at 123 k-points) and 4.6 min (bands at 122 k-points) on 16 vCPUs.", "Together these used 22 vCPU-hours."]}}